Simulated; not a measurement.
{"material": "amorphous Ta₅₂Ge₂₆Ti₂₂ oxide", "nominal_atomic_percent": {"Ge": 7.98, "O": 69.33, "Ta": 15.95, "Ti": 6.75}, "how_its_cells_were_made": "The learned potential PET-MAD-S 1.6 cooled 6 melts of about 100 atoms (starting temperature 3600 to 4300 K) at 79 to 94 K/ps, with its pressure corrected to DFT's, to 45% of their starting temperature, and then to 300 K in a few ps. VASP, in r²SCAN+rVV10 without spin, then relaxed each glass's atoms and volume at 0 K. Springs kept the hot anions from pairing. So fast a quench leaves more disorder than a real glass has, and the composition may really crystallise or unmix.", "cell": "Number 5 of 6. One cell's values scatter about the glass's.", "atoms_in_the_cell": {"Ge": 8, "O": 70, "Ta": 16, "Ti": 7}, "structure": {"method": "A learned potential's quench, last relaxed in r²SCAN+rVV10 by our DFT code.", "cubic_cell_side_angstrom": 10.9, "positions_angstrom": {"Ge": [[2.54, 0.81, 5.87], [2.54, 6.52, 2.3], [9.53, 9.86, 7.38], [2.5, 2.71, 3.75], [7.02, 7.74, 10.75], [8.41, 5.95, 6.39], [2.86, 4.26, 6.6], [10.8, 6.61, 0.36]], "O": [[5.97, 8.23, 9.4], [5.76, 10.76, 10.73], [1.12, 3.08, 10.18], [2.64, 3.04, 1.96], [5.62, 3.05, 5.86], [0.78, 1.4, 1.02], [10.27, 5.21, 10.38], [7.96, 7.82, 3.52], [9.9, 3.04, 8.97], [2.37, 7.37, 5.65], [4.71, 7.76, 7.27], [6.23, 8.41, 5.56], [6.7, 4.38, 8.92], [6.12, 4.4, 2.96], [3.23, 0.67, 10.52], [1.8, 0.41, 7.46], [3.91, 5.62, 1.68], [1.67, 10.39, 4.99], [9.9, 6.74, 5.99], [7.96, 6.41, 10.16], [8.22, 3.02, 3.58], [2.44, 2.71, 5.74], [8.06, 5.39, 1.95], [9.92, 3.0, 5.63], [9.13, 10.0, 4.1], [6.11, 10.53, 7.88], [8.77, 9.56, 8.91], [3.16, 7.93, 3.15], [1.82, 5.63, 3.61], [8.17, 9.37, 6.42], [6.74, 0.45, 5.24], [5.27, 6.5, 4.07], [10.12, 9.74, 1.62], [10.51, 8.0, 10.27], [6.48, 10.06, 2.9], [3.95, 3.79, 3.81], [7.27, 5.32, 5.22], [1.58, 6.54, 0.83], [8.92, 4.68, 7.53], [1.33, 5.06, 6.42], [4.13, 9.38, 4.78], [3.81, 3.36, 10.83], [6.19, 7.25, 1.31], [4.14, 5.32, 5.95], [0.78, 2.56, 3.71], [7.5, 1.47, 1.46], [9.69, 0.74, 10.43], [4.18, 0.72, 6.49], [7.59, 2.09, 7.4], [3.15, 1.06, 4.0], [4.42, 5.83, 9.54], [5.23, 1.98, 8.73], [1.67, 9.65, 1.93], [7.55, 7.02, 7.5], [0.15, 9.04, 7.33], [8.41, 3.35, 10.76], [1.05, 10.04, 10.0], [10.35, 5.14, 4.08], [9.94, 0.64, 7.16], [0.35, 8.01, 4.02], [9.95, 7.02, 1.82], [5.04, 1.94, 2.17], [8.0, 9.07, 0.39], [9.82, 3.24, 1.75], [3.51, 3.82, 8.12], [6.05, 3.88, 0.55], [3.99, 10.43, 1.95], [2.23, 7.71, 8.52], [3.57, 8.38, 0.01], [3.65, 9.75, 8.7]], "Ta": [[10.35, 2.45, 0.01], [0.7, 6.33, 5.07], [9.71, 9.71, 10.65], [7.74, 3.45, 1.82], [7.35, 9.65, 4.54], [3.98, 7.61, 9.18], [4.2, 7.56, 5.3], [4.95, 3.92, 9.41], [5.94, 1.36, 6.65], [2.8, 9.92, 3.48], [1.68, 9.62, 8.32], [5.96, 0.45, 1.62], [9.38, 2.42, 7.26], [4.5, 3.84, 1.79], [8.55, 4.75, 9.47], [9.79, 8.49, 2.99]], "Ti": [[6.85, 6.4, 2.78], [2.79, 9.94, 0.53], [2.25, 2.15, 0.3], [5.53, 4.56, 4.84], [6.59, 8.54, 7.43], [4.89, 0.21, 9.2], [10.08, 3.42, 3.79]]}}, "density": {"method": "The volume that VASP's r²SCAN+rVV10 gave after the learned potential's quench.", "known_error": "It was 4% from the measured density (root mean square) in 45 oxide glasses and dense films.", "g_per_cm3": 6.32}, "thermal_conductivity": {"method": "Calculated by the harmonic theory of Allen and Feldman, in r²SCAN+rVV10 without spin, by our plane-wave PAW DFT code. That relaxed the cell's atoms again at its volume, to 0.003 eV/Å, and found its force constants by perturbation theory, at 500 eV and Γ. They were interpolated to 4×4×4 wavevectors, with the long-ranged forces of the Born charges. A mode's diffusivity sums its couplings to the others by the heat flux, and we gave that sum's delta function a Gaussian's standard deviation of 1.1 meV, which is four spacings of the lower half of the modes. The modes have Bose–Einstein statistics, and the structure is frozen at every temperature. Anharmonicity, the long free paths of sound waves, any electrons' heat and a film's interfaces are left out.", "known_error": "It usually reads low, and it failed its check on films. For about 55 bulk oxide glasses at room temperature, it gave a median 0.8 of the measured value, and 0.65 to 1.1 for eight in ten. About a quarter of those were measured as diffusivities, which we multiplied by our own heat capacities. For 19 oxide and nitride films the median was 0.8 too, but that range was 0.5 to 1.6, and it predicted the changes between one laboratory's films no better than assuming none. In–Zn and In–Ga–Zn oxides read 0.45 to 0.75, and no oxide of Hf or Zr could be checked. Other temperatures are nearly unchecked, and the cold values can be much lower still, as Si₃N₄'s was at 100 K.", "at_300_k_w_per_m_k": 0.731, "along_x_y_and_z_at_300_k_w_per_m_k": [0.725, 0.722, 0.745], "by_temperature_w_per_m_k": {"100 K": 0.367, "150 K": 0.502, "200 K": 0.6, "250 K": 0.675, "300 K": 0.731, "400 K": 0.806, "500 K": 0.851, "600 K": 0.879}}, "dielectric_response": {"method": "Perturbation theory in r²SCAN+rVV10 by our DFT code, on a shifted 2×2×2 mesh, with the ions' part from the harmonic modes at Γ. One soft mode can dominate that part in a cell.", "known_error": "These weren't themselves checked against measurements. In 356 oxide cells both constants were a median 2% above those of a method in VASP, whose static constant erred by about 25% against measured oxides. That one was 1.6 to 1.8 times too high for five of nine films with much La or Zr, and only 0.4 to 0.6 of the four highest measured constants, those of Nb₂O₅, SrTa₂O₆, LaLuO₃ and a bismuth borate.", "electronic_dielectric_constant": 4.32, "static_dielectric_constant": 19.1, "mean_born_charges_e": {"Ge": 4.06, "O": -2.37, "Ta": 6.21, "Ti": 4.84}}, "run_times": ["r²SCAN+rVV10 relaxation, perturbation theory with a field and Allen–Feldman sums in our DFT code (101 atoms): 553 s on 16 vCPUs (AMD EPYC)."]}